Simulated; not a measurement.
{"step": "NiF* → Ni* + F*", "face": "NiSi(010)", "about": "Part of a network of reactions for the thermal atomic layer deposition of NiSi on itself. The slab was cut from the crystal at rev-vdW-DF2's lattice (a = 5.156, b = 3.364, c = 5.600 Å), and is 6.7 Å thick, with its lowest 40% of atoms held and Ni and Si outermost. In rev-vdW-DF2 its surface energy is 16% above that of the lowest face that was tried, (111), at chemical potentials midway between those of the film's equilibria with its two neighbouring solids. In rev-vdW-DF2's tests of this slab with Cl, CO and an adatom, a finer k-mesh than the energies' moved an energy of adsorption by up to 0.01 eV (0.9%), a wider cell (where the site was the same) by 0.05 eV (3.9%), and more held layers by 0.03 eV (2.3%), where the percentages are of those energies' mean size. Large adsorbates in the wide cell also shift the top atoms sideways, by up to 0.5 Å, which those tests don't cover. ", "method": "Plane-wave PAW DFT in our DFT code. rev-vdW-DF2 made the structures and vibrations, from starts that learned potentials proposed, and r²SCAN+rVV10, optB88-vdW and RPBE are single points on those structures. optB88-vdW is close kin to rev-vdW-DF2, so their agreement shows little, and RPBE has no dispersion, so it binds large fragments too weakly. A star marks what is adsorbed. Each fragment is alone in its cell on a clean face, where a film that grows is crowded and rough. Energies are electronic, with no zero-point energy unless they say so. The slab is Ni40Si40, with its lowest 32 atoms held, in a cell of 1.16 nm² by 22.5 Å, with a dipole correction. Its k-mesh is 2×2 shifted for structures and 3×3 shifted for energies, which are extrapolated from a Gaussian smearing of 0.2 eV. Each energy had a search for lower electronic states. rev-vdW-DF2's also tested for a magnet, and the other methods have spin only where it found one. Wavenumbers are with the slab held still, so by the reduced mass the stretch of a bond to one of its atoms is too low, by up to about half where that atom is much the lighter. Reactants and products are each at their lowest found, and apart, from runs that aren't among those timed here. Atoms count as bonded within 1.22 times the sum of their covalent radii plus 0.1 Å, and hollows of different stacking aren't told apart.", "search": "The learned potential PET-MAD began 18 scans and 40 guesses with the bonds half made, and refined the lowest, which it also tried at 24 other places. Another learned potential climbed from 32 copies of the lowest tops. DFT tried 2 of the lowest paths, and a lower one may exist. Moves between sites and conformers are taken to be faster than the step. One calculator jumped between all these structures, which is the likely cause of any warning on its trajectory's energy.", "known_errors": ["Against 15 barriers of small molecules on Ru, Rh, Ir and NiAl, derived from measurements (three are those of functionals that match molecular beams, one of them RPBE), the mean absolute error was 0.41 eV (46% of the mean size) in rev-vdW-DF2, 0.50 (55%) in r²SCAN+rVV10, 0.35 (39%) in optB88-vdW and 0.16 (18%) in RPBE. On average rev-vdW-DF2 put the 7 from the gas 0.56 eV (77%) too low, the 5 splittings on the surface 0.29 eV (31%) too low and the 3 recombinations 0.28 eV (22%) too high. In rev-vdW-DF2, 29 differences between them of over 0.2 eV (0.87 on average) were 58% off, and 86% had the right sign. So rev-vdW-DF2 missed our pass mark (0.2 eV and 25%, with differences under 50% off and 85% right in sign). RPBE met it. Trends between faces are barely tested. No measured case had a halogen, a precursor or a large ligand, or was on Mo or a silicide.", "In all 26 whole reactions that were checked against tabulated enthalpies (of metal halides, carbonyls and RuO₄), all four methods put the way from the gaseous precursor to the film too far uphill, by a mean 1.6 to 1.9 eV a molecule (47% to 57% of the mean size). Their spread doesn't show this error, and how it's shared among the steps is unknown.", "A random 162 steps were searched again on PET-MAD alone, about three times as hard and from another seed. In rev-vdW-DF2 its top was over 0.1 eV lower (about 14% of a typical barrier) in 24, and that much higher in 11. Only 10 of the lower ones were converged saddles that lead to the products, and those were at most 0.5 eV lower.", "As a test of the program alone, VASP made r²SCAN+rVV10 single points on the same structures for 1099 steps of smaller fragments without spin. Its barriers differed from our DFT code's by a mean 0.004 eV (0.6% of their mean size), and by at most 0.03."], "outcome": "On the lowest proposed path DFT found no saddle, and its start relaxed straight to the products. The top is no stationary point: DFT relaxed it with its reacting coordinates held where PET-MAD's path was highest, and with springs on any other bond within the adsorbate that was about to part.", "reaction_energy_eV": {"rev-vdW-DF2": -1.3, "r²SCAN+rVV10": -1.37, "optB88-vdW": -1.28, "RPBE": -1.28, "range": "0.09 eV, 7% of their mean size (0.09 eV without RPBE)", "signs": "agree"}, "in_rev-vdW-DF2": {"apart": {"NiF*": "Ni to 4 Ni and 3 Si; F to 1 Ni", "Ni*": "Ni to 4 Ni and 3 Si", "F*": "F to 1 Si"}, "along_the_path": {"top": {"eV_against_the_top_on_the_structures_mesh": 0.0, "parting_Ni1–F2_Å": 2.33, "bonded": "Ni to 4 Ni and 3 Si; F to 1 Si"}, "after": {"eV_against_the_top_on_the_structures_mesh": -0.17, "parting_Ni1–F2_Å": 2.96, "bonded": "Ni to 4 Ni and 3 Si; F to 1 Si"}}, "at_the_top": {"bonds_to_the_slab_Å": {"Ni1–Si(s)": [2.19, 2.23, 2.31], "Ni1–Ni(s)": [2.39, 2.53, 2.56, 2.63], "F2–Si(s)": [1.68]}, "bader_charge_e": -1.12, "bader_charges_e": {"Ni1": -0.27, "F2": -0.86}, "work_function_eV": {"clean": 5.01, "with_it": 5.14}, "d_band_centre_of_the_bonded_atoms_when_clean_eV": -2.02, "largest_move_of_a_slab_atom_Å": 0.53, "wavenumbers_cm-1": "103 137 184 205 228 536", "structure_Å": "Ni1 0.00 0.00 0.36; F2 1.70 -0.92 1.68; Si(s) -1.03 0.11 -1.60; Ni(s) 1.29 1.10 -1.55; Ni(s) 0.71 -1.44 -1.59; Si(s) 2.23 -0.53 0.13; Si(s) -0.12 2.17 0.07; Ni(s) -2.31 1.19 -0.07; Ni(s) -1.98 -1.32 0.14"}}, "notes": ["Another path has a saddle in rev-vdW-DF2, at +0.69 eV from this top.", "In rev-vdW-DF2, r²SCAN+rVV10, optB88-vdW, RPBE the top lies below the reactants or the products, so the barrier is at least the rise to the higher of those."], "run_times": ["a search for a fragment's poses with the learned potential PET-MAD (82 atoms): 182 s on 16 vCPUs (Intel Xeon).", "a search for a step's saddles with the learned potential PET-MAD (82 atoms): 1,585 s on 16 vCPUs (Intel Xeon).", "rev-vdW-DF2 search for a saddle and its ends in our DFT code, with the learned potential PET-MAD choosing the steps, 2 runs (82 atoms): 778 to 1,055 s each on 16 vCPUs (AMD EPYC, Intel Xeon).", "rev-vdW-DF2 relaxation of a slab in our DFT code (80 atoms): 40 s on 16 vCPUs (Intel Xeon).", "rev-vdW-DF2 single point on a slab in our DFT code, with a search for lower electronic states, 3 runs (80 to 82 atoms): 25 to 288 s each on 16 vCPUs (AMD EPYC, Intel Xeon).", "r²SCAN+rVV10 single point on a slab in our DFT code, with a search for lower electronic states, 2 runs (80 to 82 atoms): 136 to 243 s each on 16 vCPUs (AMD EPYC, Intel Xeon).", "optB88-vdW single point on a slab in our DFT code, with a search for lower electronic states, 2 runs (80 to 82 atoms): 32 to 48 s each on 16 vCPUs (AMD EPYC, Intel Xeon).", "RPBE single point on a slab in our DFT code, with a search for lower electronic states, 2 runs (80 to 82 atoms): 28 to 196 s each on 16 vCPUs (AMD EPYC, Intel Xeon).", "searches for saddles and their ends with a learned potential, and not DFT (82 atoms): 18 s on one shared H100.", "rev-vdW-DF2 force constants of an adsorbate by finite differences in our DFT code (82 atoms): 158 s on 16 vCPUs (AMD EPYC)."]}